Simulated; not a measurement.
{"formula": "RbC4N5", "space_group": "P2_1/c", "property": "Seebeck coefficient against doping and temperature", "of": {"carriers": "electrons"}, "method": {"name": "Boltzmann equation at a constant relaxation time, on HSE06's bands with spin–orbit coupling, as our own script fitted them to its levels and r²SCAN's", "program": "The DFT code and BoltzTraP2 26.3.1", "known_error": "In our only tests with gaps over 1 eV in r²SCAN, on three oxides and TiCoSb, whose gaps reach 2.2 eV, it fell short of all 14 measured coefficients, typically by a third. Our checks add no k-points between the lines that a note describes, so a value can occasionally be off by several times what they show, above all where many bands cross near an edge, as in a supercell."}, "notes": ["Each mass is that of one parabolic band with as many electrons and the same conductivity or Seebeck coefficient.", "The values without an axis are for grains of all orientations side by side. In so low a symmetry the axes are the conductivity's principal ones, which are found anew at each doping and temperature.", "While one sign of carrier conducts, the coefficient depends on how the relaxation time changes with energy, and not on its length. The second set of values has scattering in proportion to the density of states, which in doped crystals missed measurements by more, nearly always falling short, and sometimes had the wrong sign.", "The highest power factor is sought among the dopings of 10¹⁷ to 10²¹ per cm³ that give the coefficient the carriers' own sign, and leave the Fermi level within 0.5 eV of the gap.", "Doping only moves the Fermi level in the static crystal's bands, which is crude at 10²¹ per cm³. Phonon drag and polarons are left out, and whether the crystal can be so doped or so heated isn't calculated.", "The remaining notes are on the crystal's structure and ground state.", "The gap in r²SCAN is typically 20 to 30% too narrow, by our tests."], "caution": "Some of these results are doubtful; see the notes after them.", "structure": {"cell": {"a": 9.424, "b": 10.64, "c": 7.069, "beta": 102.88}, "sites": [["Rb", "4e", 0.1806, 0.1486, 0.4316], ["C", "4e", 0.1922, 0.5445, 0.4852], ["C", "4e", 0.1938, 0.6764, 0.4755], ["C", "4e", 0.3075, 0.7396, 0.0478], ["C", "4e", 0.4516, 0.7367, 0.6467], ["N", "4e", 0.0765, 0.7458, 0.3923], ["N", "4e", 0.1169, 0.6346, 0.9139], ["N", "4e", 0.192, 0.064, 0.9955], ["N", "4e", 0.2548, 0.6224, 0.0066], ["N", "4e", 0.4297, 0.2182, 0.7711]], "relaxed_in": "r²SCAN", "starting_structure": "a measured one from the Crystallography Open Database"}, "values": {"net_doping_per_cm3": [1e+18, 1e+19, 1e+20, 1e+21], "seebeck_coefficient_microvolt_per_K": {"300 K": [-701, -503, -304, -100], "600 K": [-736, -538, -338, -133], "900 K": [-756, -558, -359, -154]}, "seebeck_coefficient_with_scattering_by_density_of_states_microvolt_per_K": {"300 K": [-691, -492, -294, -87], "600 K": [-728, -530, -330, -126], "900 K": [-751, -552, -354, -151]}, "seebeck_coefficient_by_axis_microvolt_per_K": {"best conducting": {"300 K": [-700, -502, -303, null], "600 K": [-738, -540, -341, -136], "900 K": [-757, -559, -360, -155]}, "second": {"300 K": [-703, -504, -305, -95], "600 K": [-730, -531, -332, -123], "900 K": [-750, -551, -352, -147]}, "third": {"300 K": [null, null, null, null], "600 K": [null, null, null, null], "900 K": [null, null, null, null]}}, "conductivity_over_relaxation_time_1e18_per_ohm_m_s": {"300 K": [0.0038, 0.038, 0.38, 3.4], "600 K": [0.0028, 0.028, 0.27, 2.3], "900 K": [0.0021, 0.021, 0.2, 1.8]}, "conductivity_over_relaxation_time_by_axis_1e18_per_ohm_m_s": {"best conducting": {"300 K": [0.0066, 0.066, 0.65, null], "600 K": [0.0048, 0.048, 0.48, 4.1], "900 K": [0.0036, 0.036, 0.36, 3.1]}, "second": {"300 K": [0.0045, 0.045, 0.45, 4.1], "600 K": [0.0032, 0.032, 0.32, 2.6], "900 K": [0.0023, 0.023, 0.23, 1.9]}, "third": {"300 K": [null, null, null, null], "600 K": [null, null, null, null], "900 K": [null, null, null, null]}}, "fermi_level_above_the_conduction_band_bottom_eV": {"300 K": [-0.16, -0.1, -0.04, 0.04], "600 K": [-0.36, -0.25, -0.12, 0.01], "900 K": [-0.58, -0.4, -0.22, -0.03]}, "conductivity_mass_in_electron_masses": {"300 K": [7.4, 7.4, 7.4, 8.4], "600 K": [10, 10, 10, 12], "900 K": [14, 14, 14, 16]}, "seebeck_mass_in_electron_masses": {"300 K": [5.0, 5.0, 4.9, 3.6], "600 K": [3.3, 3.3, 3.2, 2.6], "900 K": [2.5, 2.5, 2.5, 2.1]}, "highest_power_factor_over_relaxation_time_1e10_W_per_m_K2_s": {"300 K": 4.9, "600 K": 5.0, "900 K": 4.5}, "doping_at_that_power_factor_per_cm3": {"300 K": 4e+20, "600 K": 5e+20, "900 K": 6e+20}, "seebeck_coefficient_at_that_power_factor_microvolt_per_K": {"300 K": -186, "600 K": -196, "900 K": -200}, "gap_of_these_bands_eV": 4.99}, "ground_state": {"method": "r²SCAN", "program": "dft", "energy_above_hull_meV_per_atom": 294, "magnetic_order": "none"}, "notes_on_the_results": {"notes": ["The electrons are so heavy that they may hop rather than move in bands, which the calculation assumes.", "The bands are r²SCAN's, corrected by a fit to HSE06's own levels at 34 k-points. Near the edges the fit misses a point that is left out of it by about 3 meV, on average.", "The bands have a gap of 4.99 eV, against a gap of 4.15 eV in r²SCAN with spin–orbit coupling.", "Within 0.3 eV of their bottom, the conduction bands have minima at the zone-boundary point k = (0.5, 0, 0) (one valley), at the zone-boundary point k = (0.5, 0, −0.5) (one valley, 0.13 eV higher), at the zone-boundary point k = (0, 0, 0.5) (one valley, 0.24 eV higher) and at the zone-boundary point k = (0, 0, 0.5) (one valley, 0.30 eV higher). Here k is in the reciprocal axes of the conventional cell. Valleys with a barrier of under 15 meV between them count as one. Where two bands cross, the interpolation can make the crossing look like a valley.", "The sums count the calculated bands' states within 1.2 eV of the band edges, with BoltzTraP2's limit on the Fermi function's argument (fd._FD_XMAX) set to 60. For the second set, our script finds the mean squared velocity at each energy in bins of 0.005 meV, on up to eight randomly shifted k-meshes.", "BoltzTraP2 interpolated the bands from 154 k-points that symmetry leaves distinct, and misses further points near the edges by about 1 meV. The crystal's lattice planes lie up to 10.6 Å apart, so each k-point near a band edge was put on a line of 12 across the zone, at right angles to those planes. As a check, the sums were repeated with lines of half as many, and with a Fourier series that is smoother from one line to the next, each time with other random shifts. That changes the given tables of Seebeck coefficients and conductivities by 5% or less, with a coefficient's size taken as at least 86 μV/K and at most 500. Any that it changes by over 5%, or doesn't give, is null, as is an axis's coefficient wherever its conductivity is. So is any mass or power factor that rests on one, or itself changes by over 10%, or whose best doping isn't settled."]}, "run_times": {"this_property": ["r²SCAN+SOC single point with band energies, 3 runs (40 atoms, 20 k-points): from 27 s (bands at 4 k-points) to 84 s (bands at 48 k-points) on 16 vCPUs (Intel Xeon), summing to 2.6 min.", "Gaussian-process model of a hybrid's correction to the bands, 3 runs: 2 to 3 s each on 4 vCPUs (Intel Xeon), summing to 8 s.", "HSE06+SOC single point with band energies, 4 runs (40 atoms, 6 k-points, light settings): from 3.2 min to 4.3 min (both of those: bands at 9 k-points) on 32 vCPUs (Intel Xeon), summing to 15 min.", "r²SCAN+SOC single point with band energies, 2 runs (40 atoms, 20 k-points, bands at 61 k-points): 3.7 to 6.6 min each on 16 vCPUs (Intel Xeon).", "BoltzTraP2, band interpolation and Boltzmann transport, 3 runs (40 atoms, 20 bands): from 11 s (80 irreducible k-points) to 12 s (154 irreducible k-points) on 4 vCPUs (AMD EPYC), summing to 35 s.", "BoltzTraP2, band interpolation and search for valleys (40 atoms, 20 bands, 38 irreducible k-points): 2 s on 4 vCPUs (AMD EPYC).", "Together these used 12 vCPU-hours."]}}